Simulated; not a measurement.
{"formula": "YMg6Ag2", "space_group": "P4/mmm", "property": "relaxed structure and formation energy", "method": {"name": "r²SCAN", "program": "dft", "known_error": "On alloys and other crystals with few anions or none in our tests, it missed measured formation enthalpies by 0.05 eV per atom and volumes by 1.5% on average. Its competing phases and elements may have used any of our builds. Put on one zero, their energies agreed within 0.13 meV per atom in nine of ten, but about one magnetic run in fifty ended in another state."}, "notes": ["A learned potential took the relaxation's first steps, and DFT finished it. No distortion of lower symmetry was looked for, except any that an order of spins or orbitals brings, so the crystal may be unstable against one.", "The hull is built from a list of measured and predicted phases of these elements, in the same method. Most of those were relaxed by a learned potential and then loosely by DFT, which in a few left the potential's cell as it was.", "In our tests the cohesive energies of 22 transition metals missed by 0.4 eV per atom on average, and a compound carries its elements' errors in proportion.", "The states at the Fermi level are averaged over about 0.1 eV.", "A label such as Mg1 counts that element's sites, in the structure's order.", "The formation energy is relative to hcp Y (ferromagnetic in r²SCAN, unlike the real metal; the moments lower that metal by about 40 meV per Y atom), hcp Mg and fcc Ag.", "Our list of phases has no other structure of this formula, so none was compared."], "values": {"formation_energy_eV_per_atom": -0.107, "energy_above_hull_meV_per_atom": 55, "cohesive_energy_eV_per_atom": 2.34, "band_gap_eV": 0.0, "states_at_fermi_level_per_eV_per_atom": 0.44, "unenhanced_sommerfeld_coefficient_mJ_per_K2_per_mol_of_atoms": 1.05, "density_g_per_cm3": 3.72, "volume_Å3_per_atom": 22.31, "magnetic_order": "none", "dimensions_of_bonding": 3, "is_polar": false, "nearest_neighbours_Å": {"Ag–Ag": 2.65, "Mg–Ag": 2.74, "Mg–Mg": 3.06, "Y–Ag": 3.33}, "neighbours": {"Y": "8 Ag at 3.33 Å and 8 Mg at 3.71 Å", "Mg1": "12 Mg (4 at 3.06 and 8 at 3.20 Å) [cuboctahedron]", "Mg2": "12 Mg (4 at 3.06 and 8 at 3.20 Å) [cuboctahedron]", "Mg3": "2 Ag at 2.74 Å (104° apart), 8 Mg (4 at 3.06 and 4 at 3.20 Å) and 2 Y at 3.71 Å [cuboctahedron]", "Ag": "1 Ag at 2.65 Å, 4 Mg at 2.74 Å and 4 Y at 3.33 Å"}, "lowest_mixture_of_other_formulas": [{"formula": "Y5Mg16Ag5", "space_group": "Cmcm", "share_of_atoms": 0.578, "formation_energy_eV_per_atom": -0.183, "structure_is_by_analogy": true}, {"formula": "Mg26Ag7", "space_group": "Fm-3", "share_of_atoms": 0.244, "formation_energy_eV_per_atom": -0.117, "structure_is_from": "the Materials Project"}, {"formula": "Mg2Ag", "space_group": "Fd-3m", "share_of_atoms": 0.178, "formation_energy_eV_per_atom": -0.16, "structure_is_from": "Alexandria"}], "energy_above_that_mixture_meV_per_atom": 55}, "structure": {"cell": {"a": 4.322, "c": 10.752}, "sites": [["Y", "1a", 0, 0, 0], ["Mg", "1b", 0, 0, 0.5], ["Mg", "1d", 0.5, 0.5, 0.5], ["Mg", "4i", 0, 0.5, 0.2804], ["Ag", "2h", 0.5, 0.5, 0.1233]], "relaxed_in": "r²SCAN", "before_relaxation": {"source": "a calculated one from the Alexandria database", "space_group": "P4/mmm", "cell": {"a": 4.285, "c": 11.088}, "sites": [["Y", "1a", 0, 0, 0], ["Mg", "1b", 0, 0, 0.5], ["Mg", "1d", 0.5, 0.5, 0.5], ["Mg", "4i", 0, 0.5, 0.2819], ["Ag", "2h", 0.5, 0.5, 0.1217]]}}, "notes_on_the_results": {"notes": ["No lower state came from starting with parallel or opposed spins."]}, "run_times": {"relaxation_and_ground_state": ["The learned potential PET-MAD, first guess at the structure, which DFT may not use (9 atoms): 14 s on 4 vCPUs (AMD EPYC).", "r²SCAN single point, 9 runs (9 atoms): from 8 s (192 k-points, light settings) to 16 s (432 k-points) on 4 vCPUs (AMD EPYC), summing to 1.7 min.", "r²SCAN single point, 3 runs (18 atoms, spin-polarised, light settings): from 11 s (98 k-points) to 15 s (128 k-points) on 16 vCPUs (AMD EPYC), summing to 39 s.", "r²SCAN relaxation (9 atoms, 196 k-points, 5 steps): 20 s on 4 vCPUs (AMD EPYC).", "r²SCAN relaxation (9 atoms, 432 k-points, 5 steps): 11 s on 16 vCPUs (AMD EPYC).", "r²SCAN single point with band energies (9 atoms, 256 k-points, bands at 121 k-points): 8 s on 16 vCPUs (AMD EPYC).", "Together these used 25 vCPU-minutes."]}}